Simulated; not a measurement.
{"formula": "C15H16ClNO2S", "space_group": "P-1", "property": "orbital make-up of the electronic states", "method": {"name": "r²SCAN+rVV10, with Löwdin's projections of the states", "program": "our DFT code", "known_error": "In our tests on 61 crystals, our DFT code and VASP agreed within 0.05 eV on a centre and 1 point on a share nine times in ten, but another choice of orbitals often changes a share by 10 to 60% of itself, and typically moves a centre by 0.1 eV, or by 0.3 for an early metal's d and 0.7 for a metal's p."}, "notes": ["Our DFT code projects the states on free atoms' orbitals, made orthogonal by Löwdin's method, and our own script averages over energy, so counts and shares are approximate.", "A shell's centre is the mean energy of the middle 80% of its filled states, over all its element's atoms, and its marks are the means around their 10% and 90% points. Its count includes its share of the bonds, so a formally empty shell has one too.", "Energies are from the valence-band top, and states are counted down to −12 eV. A shell may have gaps between its marks, so its centre is a mean and needn't be a level. Weight in a distant band can pull a mark far out, and the centre too.", "The shares of the highest filled and the lowest empty state are means over any states that are degenerate with them. Those within 0.3 eV can differ, since a flatter band nearby can outweigh that state.", "The rest of the states lies in shells that aren't named, such as most elements' outer s, or in no orbital, as between the atoms.", "The remaining notes are on the crystal's structure and ground state.", "In a crystal of molecules, the gap in r²SCAN+rVV10 was typically 35 to 45% narrower than by G₀W₀ in our tests."], "caution": "Some of these results are doubtful; see the notes after them.", "structure": {"cell": {"a": 8.086, "b": 8.218, "c": 10.811, "alpha": 90, "beta": 94.96, "gamma": 110.33}, "sites": [["C", "2i", 0.0106, 0.3809, 0.2908], ["C", "2i", 0.0811, 0.3441, 0.6213], ["C", "2i", 0.1112, 0.7905, 0.0695], ["C", "2i", 0.0969, 0.6682, 0.382], ["C", "2i", 0.1344, 0.2061, 0.5645], ["C", "2i", 0.1648, 0.6295, 0.719], ["C", "2i", 0.1447, 0.5293, 0.3422], ["C", "2i", 0.2104, 0.4941, 0.6741], ["C", "2i", 0.3027, 0.8202, 0.1066], ["C", "2i", 0.332, 0.1303, 0.8413], ["C", "2i", 0.3321, 0.5321, 0.3552], ["C", "2i", 0.3928, 0.7545, 0.027], ["C", "2i", 0.4009, 0.9098, 0.2152], ["C", "2i", 0.4204, 0.0682, 0.7593], ["C", "2i", 0.4287, 0.2199, 0.948], ["H", "2i", 0.0262, 0.7266, 0.1412], ["H", "2i", 0.0741, 0.1754, 0.4692], ["H", "2i", 0.0459, 0.2724, 0.2601], ["H", "2i", 0.0679, 0.7097, -0.0154], ["H", "2i", 0.0907, 0.9134, 0.0527], ["H", "2i", 0.091, 0.0852, 0.6138], ["H", "2i", 0.2678, 0.7457, 0.7581], ["H", "2i", 0.1928, 0.1119, 0.822], ["H", "2i", 0.2776, 0.2499, 0.563], ["H", "2i", 0.3486, 0.5061, 0.6777], ["H", "2i", 0.3213, 0.6807, 0.9442], ["H", "2i", 0.3346, 0.8169, 0.485], ["H", "2i", 0.3324, 0.3995, 0.3582], ["H", "2i", 0.3501, 0.0031, 0.6732], ["H", "2i", 0.4037, 0.5932, 0.2765], ["H", "2i", 0.4074, 0.6022, 0.4395], ["O", "2i", 0.154, 0.0237, 0.2755], ["O", "2i", 0.4429, 0.122, 0.4041], ["N", "2i", 0.2304, 0.8277, 0.4294], ["S", "2i", 0.3035, 0.9866, 0.3323], ["Cl", "2i", 0.3269, 0.3031, 0.0533]], "relaxed_in": "r²SCAN+rVV10", "starting_structure": "a measured one from the Crystallography Open Database"}, "values": {"filled_shells": {"C 2p": {"electrons_per_atom": 2.9, "centre_eV": -4.38, "lower_mark_eV": -8.8, "upper_mark_eV": -0.8}, "H 1s": {"electrons_per_atom": 0.7, "centre_eV": -5.07, "lower_mark_eV": -9.7, "upper_mark_eV": -2.6}, "O 2p": {"electrons_per_atom": 4.8, "centre_eV": -3.51, "lower_mark_eV": -7.1, "upper_mark_eV": -2.0}, "N 2p": {"electrons_per_atom": 3.9, "centre_eV": -4.89, "lower_mark_eV": -9.7, "upper_mark_eV": -0.9}, "S 3p": {"electrons_per_atom": 1.5, "centre_eV": -7.33, "lower_mark_eV": -10.2, "upper_mark_eV": -4.1}, "Cl 3p": {"electrons_per_atom": 5.1, "centre_eV": -3.03, "lower_mark_eV": -6.4, "upper_mark_eV": -1.2}}, "shares_within_0.3_eV_of_the_valence_band_top_percent": {"C 2p": 82, "N 2p": 10, "H 1s": 4, "Cl 3p": 1, "O 2p": 1, "the rest": 2}, "shares_within_0.3_eV_of_the_conduction_band_bottom_percent": {"C 2p": 77, "S 3p": 4, "Cl 3p": 3, "N 2p": 3, "O 2p": 2, "H 1s": 2, "the rest": 7}, "shares_of_the_highest_filled_state_percent": {"C 2p": 73, "N 2p": 16, "H 1s": 4, "Cl 3p": 2, "O 2p": 1, "S 3p": 1, "the rest": 2}, "shares_of_the_lowest_empty_state_percent": {"C 2p": 76, "S 3p": 5, "H 1s": 3, "N 2p": 3, "O 2p": 3, "Cl 3p": 2, "the rest": 8}}, "ground_state": {"method": "r²SCAN+rVV10", "program": "our DFT code", "energy_above_hull_meV_per_atom": 207, "magnetic_order": "none"}, "notes_on_the_results": {"notes": ["What a shell has below the lowest energy that is counted, as in the 2s bands of N, O and F, is left out, so its count can be short. That limit may run through a band here, so the marks and centres of S 3p may depend on it.", "The remaining notes are on the crystal's structure and ground state.", "Its volume ends 8% smaller than in the measured structure from which it began. The calculation leaves out thermal and zero-point expansion."]}, "run_times": {"this_property": ["Our DFT code, r²SCAN+rVV10 single point with density of states (72 atoms, 48 k-points, 384-point k-mesh for the density of states): 4.4 min on 16 vCPUs (AMD EPYC)."]}}